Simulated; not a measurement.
{"material": "amorphous Al₆₃Si₃₁Ca₆ oxynitride with 49% N", "family": "silicate glasses and oxynitrides", "design": {"base": "Al", "second": "Ca", "second_percent": 6, "third": "Si", "third_percent": 31, "fourth": null, "fourth_percent": 0, "nitrogen": 49}, "nominal_atomic_percent": {"Al": 27.33, "Ca": 2.6, "N": 27.74, "O": 28.88, "Si": 13.45}, "method": "One cell of this glass, which learned potentials quenched from the melt and DFT then relaxed. One cell's values scatter about the glass's. Springs kept the hot anions from pairing. So fast a quench leaves more disorder than a real glass has, and the composition may really crystallise or unmix. VASP then calculated the cells in r²SCAN+rVV10 at one k-point, without spin. A cell counts as relaxed if no force is over 0.15 eV/Å. A learned potential proposes how the ions follow a strain or a field, and directions in which it slides are pinned. That can leave one cell's modulus a fifth too high. The moduli are Voigt's averages, an upper bound. Neighbours are counted within 1.32 times the cation's usual distance to its three nearest anions, and their means are over the cations. The mean bond length averages each kind of bond's median. The formation energy is from the elements' crystals and molecules, whose runs had their own cutoff and k-meshes, with no correction. The electrons' responses are plain r²SCAN's. The spectrum is of independent electrons on a finer mesh, with the empty bands raised by HSE06's shift. Tauc's line is fitted where α is 30,000 to 200,000 per cm, and no gap is given where it ends well below the cells' lowest transitions. The index is at 633 nm, from ε∞ in a finite field, with that spectrum's dispersion.", "check_against_measurements": {"summary": "Against measurements on dense films and bulk glasses of oxides and oxynitrides, this method's mean error, and its root-mean-square error in a change, were: density 1% low and 5% (45 cases); Young's modulus 18% low and 21% (29 cases); index 1% high and 3% (34 cases); dielectric constant κ 3% low and 37% (76 cases); Tauc gap 13% low and 23% (31 cases, and 1 with no value). Over amorphous materials of all sorts, they were 1% high and 2% for 50 bond lengths, and 1% high and 13% for 53 coordination numbers. No formation energy or thermal conductivity was compared.", "properties": {"density": {"bar": "met", "least_change_taken_as_resolved": "12%"}, "Young's modulus": {"bar": "missed, with an error in a change of 21% (23% among films), against a bar of 11% and 64% for predicting no change", "least_change_taken_as_resolved": "26%"}, "refractive index": {"bar": "missed, with an error in a change of 4.1% among films, against a bar of 3.5% and 19% for predicting no change", "least_change_taken_as_resolved": "7%"}, "dielectric constant κ": {"bar": "missed, with an error in a change of 37% (45% among films), against a bar of 15% and 90% for predicting no change", "least_change_taken_as_resolved": "57%"}, "Tauc gap": {"bar": "missed, with an error in a change of 23%, against a bar of 9% and 39% for predicting no change", "least_change_taken_as_resolved": "26%"}, "mean bond length": {"bar": "missed, with an error in a change of 2.7% among films, against a bar of 2% and 22% for predicting no change", "least_change_taken_as_resolved": "4%"}, "mean coordination number": {"bar": "missed, with an error in a change of 13% (15% among films), against a bar of 10% and 69% for predicting no change", "least_change_taken_as_resolved": "17%"}}}, "atoms_in_the_cell": {"Al": 28, "Ca": 3, "N": 28, "O": 29, "Si": 13}, "density_g_per_cm3": 2.908, "youngs_modulus_gpa": 160.154, "mean_coordination": 4.25, "mean_bond_length_angstrom": 1.865, "formation_energy_ev_per_atom": -2.151, "static_dielectric_constant": 9.132, "refractive_index": 1.841, "tauc_gap_ev": 4.466, "bulk_modulus_gpa": 112.15, "shear_modulus_gpa": 63.453, "electronic_dielectric_constant": 3.304, "hse06_gap_between_levels_at_gamma_ev": 3.833, "failures": [], "structure_from_the_learned_potential": {"cubic_cell_side_angstrom": 10.622, "positions_angstrom": {"Al": [[6.109, 4.422, 4.352], [9.228, 7.517, 3.518], [9.475, 5.384, 9.9], [6.289, 9.87, 10.081], [7.255, 9.626, 6.911], [5.402, 7.941, 7.778], [4.475, 3.803, 9.695], [2.486, 9.969, 7.341], [8.781, 4.502, 2.514], [3.812, 6.131, 8.938], [4.012, 0.92, 1.026], [7.027, 2.323, 9.03], [0.444, 1.454, 5.569], [4.582, 4.695, 6.746], [0.619, 4.948, 2.584], [1.478, 4.767, 7.904], [10.417, 2.606, 8.625], [7.282, 0.589, 1.393], [3.298, 4.72, 2.693], [3.502, 8.956, 9.623], [5.509, 1.823, 6.194], [8.075, 2.059, 3.918], [7.054, 5.419, 0.22], [1.632, 0.381, 9.79], [2.677, 2.368, 7.231], [1.81, 5.135, 0.014], [4.438, 6.862, 0.873], [10.243, 9.09, 6.306]], "Ca": [[0.267, 1.637, 1.917], [9.41, 4.345, 5.591], [9.189, 10.343, 9.427]], "N": [[3.77, 5.291, 10.599], [1.268, 10.058, 5.953], [4.573, 10.418, 10.141], [6.35, 4.075, 9.512], [9.013, 7.653, 1.657], [7.015, 9.45, 1.043], [8.989, 10.106, 7.116], [1.326, 1.591, 3.996], [2.357, 9.11, 3.177], [0.849, 2.576, 7.057], [8.653, 2.092, 8.155], [8.638, 4.779, 0.752], [6.239, 6.744, 1.18], [5.383, 6.037, 7.775], [2.3, 7.481, 4.982], [1.667, 9.238, 9.029], [4.777, 3.781, 3.15], [10.289, 8.551, 4.541], [5.476, 1.789, 8.119], [2.775, 0.92, 8.398], [9.239, 1.741, 5.326], [2.256, 0.321, 0.926], [0.329, 4.332, 9.358], [3.678, 1.596, 5.776], [7.719, 3.851, 3.794], [2.001, 6.414, 8.815], [3.347, 4.003, 8.054], [7.436, 7.975, 3.579]], "O": [[5.733, 1.494, 1.64], [8.508, 1.226, 2.407], [4.827, 8.356, 4.082], [3.486, 5.261, 5.599], [4.018, 2.246, 10.391], [6.653, 9.123, 8.511], [0.604, 8.942, 1.059], [1.859, 5.048, 3.826], [3.644, 6.542, 2.586], [6.245, 1.622, 4.216], [0.789, 6.237, 1.212], [3.868, 1.217, 3.013], [7.278, 0.891, 10.196], [0.913, 5.355, 6.306], [4.651, 7.623, 9.57], [5.672, 3.59, 5.932], [10.609, 7.799, 7.413], [3.198, 8.347, 0.754], [10.25, 3.534, 2.643], [9.796, 5.803, 3.498], [5.938, 6.067, 4.847], [10.282, 7.281, 9.864], [7.873, 6.129, 9.271], [2.009, 4.159, 1.554], [0.137, 1.276, 9.842], [7.877, 4.825, 7.065], [3.949, 8.996, 7.637], [6.378, 8.3, 6.168], [6.935, 0.663, 6.37]], "Si": [[2.88, 1.423, 4.333], [6.194, 7.617, 4.613], [3.38, 7.792, 3.681], [2.119, 9.369, 1.525], [7.314, 7.954, 1.817], [1.31, 8.887, 4.585], [6.912, 5.241, 8.234], [8.547, 1.145, 6.736], [2.051, 5.832, 5.269], [5.251, 2.194, 3.062], [10.423, 7.54, 0.887], [4.318, 1.131, 9.085], [0.9, 7.703, 8.714]]}}, "structure_relaxed_by_dft": {"cubic_cell_side_angstrom": 10.619, "positions_angstrom": {"Al": [[6.11, 4.425, 4.363], [9.226, 7.526, 3.511], [9.476, 5.382, 9.891], [6.289, 9.86, 10.082], [7.257, 9.62, 6.912], [5.405, 7.937, 7.783], [4.467, 3.803, 9.689], [2.482, 9.948, 7.344], [8.777, 4.496, 2.519], [3.805, 6.125, 8.93], [4.01, 0.925, 1.027], [7.026, 2.322, 9.025], [0.45, 1.445, 5.57], [4.576, 4.688, 6.75], [0.618, 4.945, 2.587], [1.472, 4.739, 7.888], [10.409, 2.605, 8.626], [7.287, 0.597, 1.389], [3.296, 4.723, 2.689], [3.503, 8.949, 9.625], [5.508, 1.821, 6.186], [8.075, 2.053, 3.918], [7.058, 5.413, 0.221], [1.629, 0.375, 9.783], [2.679, 2.361, 7.223], [1.809, 5.129, 0.011], [4.44, 6.863, 0.864], [10.237, 9.09, 6.305]], "Ca": [[0.267, 1.645, 1.918], [9.42, 4.335, 5.581], [9.182, 10.333, 9.436]], "N": [[3.767, 5.292, 10.596], [1.266, 10.059, 5.959], [4.57, 10.415, 10.139], [6.346, 4.08, 9.506], [9.005, 7.664, 1.648], [7.004, 9.454, 1.055], [8.991, 10.11, 7.122], [1.326, 1.591, 3.992], [2.356, 9.112, 3.178], [0.852, 2.586, 7.058], [8.653, 2.089, 8.157], [8.642, 4.77, 0.752], [6.24, 6.741, 1.177], [5.381, 6.033, 7.776], [2.3, 7.483, 4.984], [1.666, 9.224, 9.023], [4.775, 3.784, 3.159], [10.286, 8.568, 4.532], [5.471, 1.799, 8.116], [2.777, 0.906, 8.386], [9.238, 1.739, 5.326], [2.257, 0.32, 0.919], [0.329, 4.327, 9.356], [3.679, 1.61, 5.765], [7.715, 3.847, 3.8], [1.996, 6.397, 8.809], [3.34, 3.998, 8.057], [7.433, 7.974, 3.577]], "O": [[5.739, 1.501, 1.633], [8.516, 1.229, 2.406], [4.825, 8.371, 4.081], [3.479, 5.262, 5.615], [4.008, 2.246, 10.381], [6.651, 9.114, 8.512], [0.61, 8.93, 1.059], [1.861, 5.061, 3.823], [3.647, 6.544, 2.585], [6.242, 1.621, 4.221], [0.791, 6.234, 1.214], [3.872, 1.222, 3.0], [7.27, 0.883, 10.186], [0.904, 5.354, 6.303], [4.647, 7.615, 9.572], [5.675, 3.592, 5.942], [10.601, 7.799, 7.411], [3.202, 8.346, 0.758], [10.245, 3.529, 2.671], [9.798, 5.811, 3.485], [5.921, 6.071, 4.843], [10.285, 7.264, 9.857], [7.874, 6.138, 9.272], [2.001, 4.151, 1.553], [0.136, 1.268, 9.835], [7.89, 4.833, 7.067], [3.943, 8.979, 7.632], [6.38, 8.29, 6.171], [6.93, 0.661, 6.379]], "Si": [[2.884, 1.442, 4.322], [6.191, 7.622, 4.613], [3.38, 7.792, 3.68], [2.119, 9.372, 1.527], [7.308, 7.952, 1.814], [1.313, 8.893, 4.59], [6.909, 5.249, 8.234], [8.545, 1.148, 6.738], [2.047, 5.838, 5.271], [5.261, 2.2, 3.056], [10.417, 7.535, 0.884], [4.317, 1.127, 9.077], [0.902, 7.687, 8.707]]}}, "run_times": ["melt and quench on the learned potential PET-MAD-S 1.6 (with VASP's single points, to correct its pressure), 6 runs (99 to 102 atoms): 6,144 to 6,447 s each on 4 vCPUs (AMD EPYC).", "r²SCAN+rVV10 relaxation in VASP, 6 runs (99 to 102 atoms): 198 to 460 s each on 16 vCPUs (AMD EPYC).", "r²SCAN response to a field in VASP, 4 runs (99 to 102 atoms): 725 to 1,109 s each on 16 vCPUs (AMD EPYC).", "r²SCAN+rVV10 force constants in VASP, 4 runs (99 to 102 atoms): 398 to 531 s each on 16 vCPUs (AMD EPYC).", "r²SCAN+rVV10 elastic constants in VASP, 6 runs (99 to 102 atoms): 427 to 1,026 s each on 16 vCPUs (AMD EPYC, Intel Xeon).", "HSE06 levels in VASP, 4 runs (99 to 102 atoms): 128 to 185 s each on 16 vCPUs (AMD EPYC, Intel Xeon).", "r²SCAN optical spectrum in VASP, 4 runs (99 to 102 atoms): 364 to 415 s each on 16 vCPUs (AMD EPYC)."]}